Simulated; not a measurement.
{"formula": "ZrIrSn", "space_group": "P-62m", "property": "plasma frequency and Fermi velocity", "method": {"name": "r²SCAN", "program": "The DFT code and BoltzTraP2 26.3.1", "known_error": "In our tests on 28 metals, its plasma frequencies missed the measured ones by 13% in the median and were mostly too high, most of all in the magnets Fe and FeSn, at 1.7 and 2.6 times the measured."}, "notes": ["BoltzTraP2 interpolated the bands from 273 irreducible k-points. The sums over the Fermi surface are at 300 K, without spin–orbit coupling. The plasma frequency is Drude's, unscreened. All electrons are taken to have one mean free path λ, which isn't calculated. Correlations that make electrons heavier are left out.", "The remaining notes are on the crystal's structure and ground state.", "A real form can lie above another if it is made at high pressure or temperature. DFT can also misrank two forms, as r²SCAN puts rutile above anatase, and hcp Co above bcc."], "caution": "Some of these results are doubtful; see the notes after them.", "structure": {"cell": {"a": 7.314, "c": 3.745}, "sites": [["Zr", "3f", 0.3956, 0, 0], ["Ir", "1a", 0, 0, 0], ["Ir", "2d", "1/3", "2/3", 0.5], ["Sn", "3g", 0.7336, 0, 0.5]], "relaxed_in": "r²SCAN", "starting_structure": "a measured one from the Crystallography Open Database"}, "values": {"plasma_frequency_eV": 2.82, "rms_fermi_velocity_1e5_m_per_s": 6.41, "resistivity_times_mean_free_path_1e-16_ohm_m2": 39.9, "lowest_plasma_frequency_eV": 0.81, "highest_plasma_frequency_eV": 4.75, "resistivity_times_mean_free_path_along_best_axis_1e-16_ohm_m2": 14.3, "resistivity_times_mean_free_path_along_worst_axis_1e-16_ohm_m2": 382}, "ground_state": {"method": "r²SCAN", "program": "dft", "energy_above_hull_meV_per_atom": 18, "magnetic_order": "none"}, "notes_on_the_results": {"notes": ["The plasma frequency is 0.81 eV in the ab plane and 4.75 along c, with a root mean square of 2.82. On their own k-mesh, these sums have 0.14 states per eV and atom at the Fermi level.", "The resistivity times λ is 382 × 10⁻¹⁶ Ω m² in the ab plane and 14.3 along c, with a harmonic mean of 39.9.", "Its free electrons move almost only along one direction. Such a metal often opens a gap by a Peierls distortion, which needs a larger cell or less symmetry than the relaxation allows.", "The remaining notes are on the crystal's structure and ground state.", "The crystal lies 18 meV per atom above another structure of this formula, one from the Materials Project in space group P-62c."]}, "run_times": {"this_property": ["r²SCAN single point with band energies, 2 runs (9 atoms, 297 k-points): 51 s (bands at 56 k-points) and 71 s (bands at 120 k-points) on 4 vCPUs (Intel Xeon).", "r²SCAN single point with band energies, 3 runs (9 atoms, 297 k-points): from 18 s (bands at 273 k-points) to 23 s (bands at 320 k-points) on 16 vCPUs (AMD EPYC), summing to 61 s.", "BoltzTraP2, band interpolation and Boltzmann transport, 3 runs (9 atoms, 5 bands): from 4 s (56 irreducible k-points) to 6 s (120 irreducible k-points) on 4 vCPUs (AMD EPYC), summing to 14 s.", "Together these used 25 vCPU-minutes."]}}